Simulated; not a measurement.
{"formula": "RbSc2Cl6", "space_group": "C2/m", "property": "refractive index and optical absorption", "method": {"name": "r²SCAN+rVV10 by independent particles, moved to HSE06's gap, without excitons, local fields, phonons or spin–orbit coupling", "program": "dft", "known_error": "We have no test on magnets, and in our tests on 54 other crystals with direct gaps over 1.2 eV, it missed the refractive index measured below the gap by 3% on average."}, "notes": ["The onsets share the error of HSE06's gap. We have no test on such magnets, and in our tests on 44 magnetic insulators of 3d metals HSE06 missed the measured gap by 0.7 eV on average.", "The remaining notes are on the crystal's structure and ground state.", "Without a U, the gap in r²SCAN+rVV10 of a compound with moments on an open d shell can be several times too narrow.", "r²SCAN+rVV10 can choose the wrong magnetic order, or give one to a crystal that really has none."], "caution": "Some of these results are doubtful; see the notes after them.", "structure": {"cell": {"a": 6.482, "b": 10.959, "c": 7.494, "beta": 92.15}, "sites": [["Rb", "2a", 0, 0, 0], ["Sc", "4h", 0, 0.3472, 0.5], ["Cl", "4i", 0.3736, 0, 0.7196], ["Cl", "8j", 0.1714, 0.178, 0.3136]], "relaxed_in": "r²SCAN+rVV10", "starting_structure": "a calculated one from the Alexandria database"}, "values": {"refractive_index_at_long_wavelengths": 1.85, "electronic_permittivity": 3.46, "refractive_index_at_589_nm": 1.91, "refractive_index_at_589_nm_by_polarisation": {"at 26° from c": 1.72, "at 24° from a": 1.78, "along b": 2.21}, "birefringence_at_long_wavelengths": 0.42, "birefringence_at_589_nm": 0.491, "abbe_number": null, "onset_of_direct_absorption_at_1_per_μm_eV": 1.72, "onset_above_band_gap_eV": 0.07, "onset_of_direct_absorption_at_10_per_μm_eV": 1.98, "direct_absorption_at_589_nm_per_μm": 12, "efficiency_of_an_ideal_solar_cell_0.5_μm_thick_by_direct_absorption_percent": 20.9}, "ground_state": {"method": "r²SCAN+rVV10", "program": "dft", "energy_above_hull_meV_per_atom": 21, "magnetic_order": "antiferromagnetic"}, "notes_on_the_results": {"notes": ["Every transition is moved up by 0.87 eV, which makes the least direct gap 1.67 eV, as in HSE06. That is also its band gap, to within 0.02 eV.", "The transition across r²SCAN+rVV10's least direct gap is forbidden or nearly so: its Kane energy 2|p|²/m is under 0.01 eV. No transition at that point up to 3.0 eV higher has a mean Kane energy of 1 eV.", "Some polarisation reaches 1 per μm at 1.71 eV, and each has done so by 3.93 eV. But they don't all reach it at once until 5.88 eV.", "Up to 9 eV, the mean ε₂, smoothed by 0.1 eV, has peaks of 4.5 at 2.2 eV, 3.3 at 6.6 eV and 3.5 at 8.1 eV.", "Light of 589 nm lies above the direct gap, so the index there is the real part of a complex one, which we haven't tested and which can change fast with the wavelength. The mean index doesn't rise from 656 nm to 486, where it is 2.29 and 1.16, so it has no Abbe number.", "The mean indices, the absorption, its onsets and the efficiency are from n and k averaged over the three principal polarisations, whose permittivities are the eigenvalues of the complex tensor. The electronic permittivity is the mean of those eigenvalues in the static limit, and so needn't be the mean index squared. At 589 nm the three polarisations have indices of 1.73, 1.79 and 2.21, and coefficients 4πk/λ of 0.33, 8.3 and 26 per μm. The onsets that are given for single polarisations are for linear ones, which needn't be these. Where the polarisations differ much, a real film or powder can be far from their mean, depending on its grains' size and orientation.", "Sunlight (AM1.5G) offers 24.0 mA/cm² above the band gap of 1.65 eV, of which a film 500 nm thick on a mirror, with no reflection at its front, absorbs 16.9. With only the radiative loss of a perfect absorber with that gap, a film's efficiency would be 20.9%. That is as uncertain as the absorption near the edge.", "At photon energies where a polarisation has a negative ε₁ and an ε₂ under 0.05, it reflects light and hardly absorbs it, so its k counts as zero in the absorption, the onsets and the efficiency. That holds for a uniform film, and for these smeared lines, which have no far tails. Lines with tails could absorb much of that light, and so could a film of very fine grains, unless all three ε₁ are negative. Counting that k would raise the efficiency from 20.9 to 22.3%.", "The shift exceeds the gap that it corrects, so the strength of the absorption near the edge is uncertain. Where that absorption is strong, the index is uncertain too, even at long wavelengths. In a magnet one shift for all transitions is crude, and those within an ion's own shell, which colour many such crystals, are missing.", "The remaining notes are on the crystal's structure and ground state.", "The crystal's relaxation began in space group P-31m with 9 atoms in the primitive cell, and didn't keep that symmetry."]}, "run_times": {"this_property": ["HSE06 single point with band energies (18 atoms, 20 k-points, bands at 8 k-points, spin-polarised): 28 s on 32 vCPUs (AMD EPYC).", "r²SCAN+rVV10 single point with independent-particle optics (18 atoms, 72 k-points, 187 bands, k·p interpolation between the k-points, spin-polarised): 48 s on 16 vCPUs (AMD EPYC).", "r²SCAN+rVV10 single point with independent-particle optics (18 atoms, 72 k-points, 1 k-point for the optics, 49 empty bands, spin-polarised): 26 s on 16 vCPUs (AMD EPYC).", "Together these used 35 vCPU-minutes."]}}